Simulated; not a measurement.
{"step": "Al(C2H5)(Cp)* → Al(Cp)* + C2H5*", "abbreviations": {"Cp": "cyclopentadienyl, C5H5"}, "face": "RhAl(110)", "about": "Part of a network of reactions for the thermal atomic layer deposition of RhAl on itself. The slab was cut from the crystal at rev-vdW-DF2's lattice (a = 2.990 Å), and is 6.4 Å thick, with its lowest 50% of atoms held and Al and Rh outermost. In rev-vdW-DF2 it had the lowest surface energy of 8 endings of 5 low-index faces that aren't polar, each in its smallest cell, at chemical potentials midway between those of the film's equilibria with its two neighbouring solids. In rev-vdW-DF2's tests of this slab with Cl, CO and an adatom, a finer k-mesh than the energies' moved an energy of adsorption by up to 0.04 eV (2.3%), a wider cell (where the site was the same) by 0.009 eV (0.5%), and more held layers by 0.06 eV (3.7%), where the percentages are of those energies' mean size.", "method": "Plane-wave PAW DFT in our DFT code. rev-vdW-DF2 made the structures and vibrations, from starts that learned potentials proposed, and r²SCAN+rVV10, optB88-vdW and RPBE are single points on those structures. optB88-vdW is close kin to rev-vdW-DF2, so their agreement shows little, and RPBE has no dispersion, so it binds large fragments too weakly. A star marks what is adsorbed. Each fragment is alone in its cell on a clean face, where a film that grows is crowded and rough. Energies are electronic, with no zero-point energy unless they say so. The slab is Al32Rh32, with its lowest 32 atoms held, in a cell of 1.01 nm² by 25 Å, with a dipole correction. Its k-mesh is 2×2 shifted for structures and 3×3 for energies, which are extrapolated from a Gaussian smearing of 0.2 eV. Each energy had a search for lower electronic states. rev-vdW-DF2's also tested for a magnet, and the other methods have spin only where it found one. Wavenumbers are with the slab held still, so by the reduced mass the stretch of a bond to one of its atoms is too low, by up to about half where that atom is much the lighter. Reactants and products are each at their lowest found, and apart, from runs that aren't among those timed here. Atoms count as bonded within 1.22 times the sum of their covalent radii plus 0.1 Å, and hollows of different stacking aren't told apart.", "search": "The learned potential PET-MAD began 18 scans and 40 guesses with the bonds half made, and refined the lowest, which it also tried at 24 other places. Another learned potential climbed from 32 copies of the lowest tops. DFT tried 3 of the lowest paths, and a lower one may exist. Moves between sites and conformers are taken to be faster than the step. One calculator jumped between all these structures, which is the likely cause of any warning on its trajectory's energy.", "known_errors": ["Against 15 barriers of small molecules on Ru, Rh, Ir and NiAl, derived from measurements (three are those of functionals that match molecular beams, one of them RPBE), the mean absolute error was 0.41 eV (46% of the mean size) in rev-vdW-DF2, 0.50 (55%) in r²SCAN+rVV10, 0.35 (39%) in optB88-vdW and 0.16 (18%) in RPBE. On average rev-vdW-DF2 put the 7 from the gas 0.56 eV (77%) too low, the 5 splittings on the surface 0.29 eV (31%) too low and the 3 recombinations 0.28 eV (22%) too high. In rev-vdW-DF2, 29 differences between them of over 0.2 eV (0.87 on average) were 58% off, and 86% had the right sign. So rev-vdW-DF2 missed our pass mark (0.2 eV and 25%, with differences under 50% off and 85% right in sign). RPBE met it. Trends between faces are barely tested. No measured case had a halogen, a precursor or a large ligand, or was on Mo or a silicide.", "In all 26 whole reactions that were checked against tabulated enthalpies (of metal halides, carbonyls and RuO₄), all four methods put the way from the gaseous precursor to the film too far uphill, by a mean 1.6 to 1.9 eV a molecule (47% to 57% of the mean size). Their spread doesn't show this error, and how it's shared among the steps is unknown.", "A random 162 steps were searched again on PET-MAD alone, about three times as hard and from another seed. In rev-vdW-DF2 its top was over 0.1 eV lower (about 14% of a typical barrier) in 24, and that much higher in 11. Only 10 of the lower ones were converged saddles that lead to the products, and those were at most 0.5 eV lower.", "As a test of the program alone, VASP made r²SCAN+rVV10 single points on the same structures for 1099 steps of smaller fragments without spin. Its barriers differed from our DFT code's by a mean 0.004 eV (0.6% of their mean size), and by at most 0.03."], "outcome": "The top is a saddle that was converged on DFT's forces, with a negative curvature along its mode. DFT relaxations from its two sides gave the structures before and after it. Those could stop at 0.05 eV/Å, so either may be a shelf and no true minimum.", "top_above_the_reactants_eV": {"rev-vdW-DF2": 1.1, "r²SCAN+rVV10": 1.23, "optB88-vdW": 0.91, "RPBE": 0.81, "range": "0.42 eV, 41% of their mean size (0.32 eV without RPBE)"}, "reaction_energy_eV": {"rev-vdW-DF2": 0.26, "r²SCAN+rVV10": 0.34, "optB88-vdW": 0.13, "RPBE": -0.26, "range": "0.60 eV, 242% of their mean size (0.21 eV without RPBE)", "signs": "differ, but only by RPBE's"}, "rates": {"about": "By transition-state theory, at kT/h over the highest in free energy of the top and the two sides, with no tunnelling, diffusion or count of equivalent paths. Where two fragments meet, a constant is per site, and is to be multiplied by both coverages. The adsorbate's atoms vibrate harmonically on a rigid slab, with imaginary modes and those under 50 cm⁻¹ raised to that, which understates the entropy of what is loosely bound.", "°C": [200, 300, 400], "forward": {"rev-vdW-DF2_zero_point_change_to_the_top_eV": -0.01, "rev-vdW-DF2_prefactor_over_the_top_at_300_°C_per_s": "4.1e+13", "log10_rate_constant_per_s": {"rev-vdW-DF2": [1.9, 4.0, 5.5], "r²SCAN+rVV10": [0.6, 2.9, 4.6], "optB88-vdW": [4.0, 5.7, 6.9], "RPBE": [5.1, 6.6, 7.7], "range": [4.5, 3.7, 3.1], "range_without_RPBE": [3.4, 2.8, 2.3]}}, "backward": {"rev-vdW-DF2_zero_point_change_to_the_top_eV": -0.05, "rev-vdW-DF2_prefactor_over_the_top_at_300_°C_per_s": "8.1e+11", "log10_rate_constant_per_s": {"rev-vdW-DF2": [3.4, 4.9, 6.0], "r²SCAN+rVV10": [2.9, 4.5, 5.6], "optB88-vdW": [4.2, 5.5, 6.5], "RPBE": [1.0, 3.0, 4.3], "range": [3.2, 2.5, 2.2], "range_without_RPBE": [1.3, 1.0, 0.9]}}}, "in_rev-vdW-DF2": {"apart": {"Al(C2H5)(Cp)*": "Al to 2 Al and 2 Rh; C to 1 Rh (×4); C to 1 Al", "Al(Cp)*": "Al to 2 Al and 2 Rh", "C2H5*": "C to 1 Rh"}, "along_the_path": {"before": {"eV_against_the_top_on_the_structures_mesh": -0.63, "parting_Al1–C2_Å": 1.99, "bonded": "Al to 2 Al and 2 Rh; C to 1 Rh"}, "top": {"eV_against_the_top_on_the_structures_mesh": 0.0, "parting_Al1–C2_Å": 2.49, "bonded": "Al to 2 Al and 2 Rh; C to 1 Al"}, "after": {"eV_against_the_top_on_the_structures_mesh": -0.81, "parting_Al1–C2_Å": 4.32, "bonded": "Al to 2 Al and 2 Rh; C to 1 Rh"}}, "at_the_top": {"bonds_to_the_slab_Å": {"Al1–Rh(s)": [2.5, 2.52], "Al1–Al(s)": [2.65, 3.0], "C2–Al(s)": [2.16]}, "own_bonds_Å": {"Al1–C2": 2.49, "C2–C5": 1.53, "Al1–C11": 2.16, "C9–C11": 1.42, "Al1–C13": 2.19, "C11–C13": 1.45, "C13–C15": 1.42, "C9–C17": 1.41, "C15–C17": 1.41}, "bader_charge_e": 0.3, "bader_charges_e": {"Al1": 1.78, "C2": -0.71, "C5": 0.01, "C9": -0.1, "C11": -0.35, "C13": -0.33, "C15": -0.1, "C17": -0.09}, "work_function_eV": {"clean": 5.05, "with_it": 4.38}, "d_band_centre_of_the_bonded_atoms_when_clean_eV": -1.61, "largest_move_of_a_slab_atom_Å": 0.26, "wavenumbers_cm-1": "128i 37 56 72 84 108 117 125 181 189 202 229 246 349 447 485 573 602 753 763 794 825 833 847 853 889 922 982 989 1004 1052 1055 1115 1137 1170 1243 1333 1344 1350 1376 1412 1422 1427 1434 2802 2861 2894 2929 2959 3110 3120 3131 3133 3145", "structure_Å": "Al1 0.00 0.00 1.90; C2 -2.09 1.27 2.36; H3 -1.93 0.45 3.08; H4 -3.18 1.14 2.16; C5 -1.84 2.63 3.00; H6 -0.77 2.89 3.05; H7 -2.31 3.43 2.39; H8 -2.25 2.70 4.02; C9 1.96 0.30 3.56; H10 2.59 1.19 3.51; C11 0.59 0.30 3.96; H12 0.05 1.12 4.41; C13 0.11 -1.06 3.82; H14 -0.86 -1.43 4.13; C15 1.20 -1.85 3.35; H16 1.15 -2.90 3.10; C17 2.32 -1.01 3.20; H18 3.29 -1.32 2.81; Al(s) -1.69 1.19 0.24; Al(s) 1.87 -1.34 -0.03; Rh(s) -0.73 -1.29 -0.14; Rh(s) 0.96 1.10 -0.13"}}, "doubts": ["Some of these results are doubtful; see the notes after them."], "notes_on_the_results": {"doubts": ["Al(C2H5)(Cp)* has a ring that lies on the slab, and holds its Al by only one carbon, so it's well on the way to splitting."]}, "run_times": ["a search for a fragment's poses with the learned potential PET-MAD (82 atoms): 901 s on 16 vCPUs (Intel Xeon).", "a search for a step's saddles with the learned potential PET-MAD (82 atoms): 915 s on 16 vCPUs (AMD EPYC).", "rev-vdW-DF2 search for a saddle and its ends in our DFT code, with the learned potential PET-MAD choosing the steps, 2 runs (82 atoms): 163 to 835 s each on 16 vCPUs (AMD EPYC).", "rev-vdW-DF2 relaxation of a slab in our DFT code (64 atoms): 21 s on 16 vCPUs (AMD EPYC).", "rev-vdW-DF2 single point on a slab in our DFT code, with a search for lower electronic states, 3 runs (64 to 82 atoms): 12 to 636 s each on 16 vCPUs (AMD EPYC, Intel Xeon).", "r²SCAN+rVV10 single point on a slab in our DFT code, with a search for lower electronic states, 2 runs (64 to 82 atoms): 72 to 102 s each on 16 vCPUs (AMD EPYC).", "optB88-vdW single point on a slab in our DFT code, with a search for lower electronic states, 2 runs (64 to 82 atoms): 21 to 28 s each on 16 vCPUs (AMD EPYC).", "RPBE single point on a slab in our DFT code, with a search for lower electronic states, 2 runs (64 to 82 atoms): 18 to 143 s each on 16 vCPUs (AMD EPYC, Intel Xeon).", "searches for saddles and their ends with a learned potential, and not DFT (82 atoms): 10 s on one shared H100.", "rev-vdW-DF2 force constants of an adsorbate by finite differences in our DFT code, 3 runs (82 atoms): 505 to 1,067 s each on 16 vCPUs (Intel Xeon)."]}